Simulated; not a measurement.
{"formula": "Ti2NiP5", "space_group": "Pnma", "property": "surface energy and work function", "of": {"face": "(0 0 1)", "termination": "P, with P at 0.21 Å and Ti at 1.00 Å beneath it as cut"}, "method": {"name": "r²SCAN on a slab", "program": "dft", "known_error": "In our r²SCAN tests, work functions were 0.2 eV too low on average and up to 0.7 (37 faces of 16 crystals), and five elements' mean surface energies within 21% of measurement; compounds' are untested."}, "notes": ["The surface stress is rough: in our test on one face of a metal, it went from 0.8 to 1.9 N/m with the mesh and the thickness.", "The cut breaks 16.2 P–P (2.19 to 2.39 Å) and 16.2 Ti–P (2.56 to 2.72 Å) bonds per nm², for the two new faces together.", "The slab is bare and stoichiometric. A learned potential (PET-OMat) chose its cut and starting positions, from which r²SCAN relaxed it. A reconstruction may have been missed, and no other thickness was tried."], "caution": "Some of these results are doubtful; see the notes after them.", "values": {"surface_energy_J_per_m2": 1.47, "work_function_eV": 4.77, "tensile_surface_stress_averaged_over_directions_N_per_m": 3.9, "outer_atoms_move_out_from_slab_middle_A": {"P": -0.48}}, "structure": {"cell": {"a": 11.128, "b": 3.323, "c": 12.413}, "sites": [["Ti", "4c", 0.0964, 0.25, 0.234], ["Ti", "4c", 0.344, 0.25, 0.401], ["Ni", "4c", 0.3451, 0.25, 0.1709], ["P", "4c", 0.0666, 0.25, 0.0353], ["P", "4c", 0.0736, 0.25, 0.769], ["P", "4c", 0.2829, 0.25, 0.6131], ["P", "4c", 0.3241, 0.25, 0.8742], ["P", "4c", 0.4375, 0.25, 0.018]], "relaxed_in": "r²SCAN", "starting_structure": "a calculated one from the Materials Project", "slab": {"atoms": 32, "thickness_A": 12.4, "surface_cell": {"a": 3.32, "b": 11.13, "gamma": 90.0}}}, "ground_state": {"method": "r²SCAN", "program": "dft", "energy_above_hull_meV_per_atom": 0, "magnetic_order": "none"}, "notes_on_the_results": {"notes": ["Relaxing forms new P–P bonds of 2.28 Å in place of severed ones.", "It moves P atoms by up to 1.1 Å, so the values are of a face that has rearranged, and may no longer end as it was cut."]}, "run_times": {"this_property": ["The learned potential PET-OMat, first guess at the structure, which DFT may not use (32 atoms): 8 s on 4 vCPUs (Intel Xeon).", "The learned potential PET-OMat, screening and relaxations of candidate slabs, 5 runs: from 56 s (at most 112 atoms, 1 face) to 6.1 min (at most 112 atoms, 7 faces) on 16 vCPUs (AMD EPYC), summing to 15 min.", "r²SCAN relaxation in a fixed cell, 4 runs (cell with vacuum): from 44 s (32 atoms, 33 k-points, 6 steps) to 2.3 min (64 atoms, 33 k-points, 6 steps) on 16 vCPUs (Intel Xeon), summing to 4.9 min.", "r²SCAN single point, 7 runs: from 32 s (32 atoms, 510 k-points) to 1.9 min (64 atoms, 68 k-points, cell with vacuum) on 16 vCPUs, summing to 6.4 min.", "Together these used 7.0 vCPU-hours.", "These runs were for 4 cuts of its faces together."]}}